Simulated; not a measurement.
{"material": "amorphous Ga₂Zr₂O₇ on Si", "family": "amorphous insulators on silicon, germanium and other cubic channels", "design": {"channel": "Si", "host": "Ga", "guest": "Zr", "share": 0.5, "nitrogen": 0}, "what": "one periodic stack of amorphous Ga₂Zr₂O₇ and Si(001), with two interfaces", "formula": "Ga22Zr22O93Si88", "method": "A stack is periodic, with two abrupt interfaces on Si(001), and has no native oxide, interlayer, hydrogen or fixed charge. The insulator has just enough extra anions to take the electrons of the faces' cut bonds. The insulator was melted and quenched between the faces by the learned potential PET-MAD, with every mass set to 25 u, under restraints that keep the channel whole, its back bonds free of anions, the anions apart and the film unpolarised. Then r²SCAN relaxed it for up to about eight steps at one k-point, with the channel's inner planes held, and lined up the two sides by the potentials at their atoms. The insulator's edges are medians over 6 cells of the glass alone, which PET-MAD quenched and r²SCAN relaxed. They are from PBE0 with 1/ε∞ of exact exchange, in one snapshot of PET-MAD's zero-point and 300 K vibrations. The channel's edges are HSE06's at r²SCAN's lattice, with the valence edge raised as spin–orbit coupling raises r²SCAN's. The code is our DFT code, but for the channel's lattice and spin–orbit shift and the glass's ε∞, which are VASP's.", "check_against_measurements": {"summary": "This method failed its check, against internal photoemission from one group on 12 channels and photoemission from seven groups on silicon. Between channels, a change in the insulator's conduction edge over the channel's valence edge was 0.68 eV off (root mean square), where 0.5 was allowed and predicting no change gives 0.70. A change of insulator was 0.69 eV off for electrons, against 0.64, and 0.87 for holes, against 0.92. Without silica, both were about twice as far off as predicting no change. Against internal photoemission, the conduction edges of insulators other than silica lay 0.5 eV too low on silicon, on average, and 0.5 eV too high on germanium. Barriers for holes were 0.7 eV too high on average, and Al₂O₃'s and HfO₂'s on silicon 0.9 to 2.3 eV too high. Nine of the alloy channels weren't compared, SiGe among them. The channel's gap, which the barrier for electrons subtracts, is unchecked, as are the density, the permittivity and the bonds.", "properties": {}}, "caveats": ["The potential feels no long-range field, and it sets where the ions near the interface end up, and so the interface's dipole. Melting eight pairs again in r²SCAN moved their mean barriers by up to 0.7 eV, and the standard errors leave that out.", "A stack has a gap if r²SCAN gives it over 0.3 eV at its one k-point. The others are averaged in, and the mean is unsound if they are the majority.", "By our own rule, a cell is partly crystallised if its cations' strongest Bragg peak is over half a perfect crystal's. Glassy ones have 0.15 to 0.4 of it, and some lie between.", "The hybrid's gaps of these glasses can miss those of real films by about 2 eV either way. Silica's is 9.9 eV against a measured 8.9 (Afanas'ev and Stesmans, 2000)."], "against_photoemission": "This very pair wasn't compared. In the check's ZrO₂ on Si, the insulator's conduction edge over the channel's valence edge is 0.57 eV below the median of 3 series of measurements (whose values span 1.0 eV), and the barrier for holes is 0.30 eV above the median of 3 series of measurements (whose values span 0.6 eV). This design may miss by another amount.", "this_stack": {"electron_barrier_ev": 0.448, "hole_barrier_ev": 4.084, "r2scan_gap_at_one_k_point_ev": 0.922}, "mean_of_all_stacks": {"electron_barrier_ev": 0.515, "hole_barrier_ev": 4.017, "percent_with_a_gap": 90.0}, "partly_crystallised": false, "strongest_bragg_peak_of_the_cations": 0.223, "mean_atom_of_the_channel_faces": {"bonds_to_insulator_anions": 2.0, "bonds_to_insulator_cations": 0.0, "bonds_along_the_face": 0.0, "share_with_under_four_bonds": 0.0}, "largest_force_left_ev_angstrom": 0.042, "quench_ps": 14.4, "structure_from_learned_potential": {"lattice_angstrom": [[10.88, 0.0, 0.0], [0.0, 10.88, 0.0], [0.0, 0.0, 31.355]], "sites_fractional": [["Si", 0.9897, 0.984, 0.4345], ["Si", 0.2782, 0.2773, 0.4311], ["Si", 0.014, 0.5352, 0.4346], ["Si", 0.2373, 0.7249, 0.4368], ["Si", 0.5279, 0.0124, 0.4365], ["Si", 0.729, 0.2241, 0.4321], ["Si", 0.5071, 0.4724, 0.4354], ["Si", 0.7764, 0.7849, 0.4317], ["Si", 0.1246, 0.3836, 0.3927], ["Si", 0.3804, 0.1214, 0.393], ["Si", 0.1322, 0.8716, 0.3927], ["Si", 0.3863, 0.6205, 0.3949], ["Si", 0.6266, 0.3638, 0.3869], ["Si", 0.8806, 0.1242, 0.3912], ["Si", 0.6295, 0.8807, 0.3886], ["Si", 0.8766, 0.6345, 0.3889], ["Si", 0.003, 0.2534, 0.3486], ["Si", 0.2514, 0.0005, 0.3488], ["Si", 0.0043, 0.7547, 0.3464], ["Si", 0.2548, 0.5037, 0.3485], ["Si", 0.4966, 0.2453, 0.3457], ["Si", 0.7541, 0.0045, 0.3461], ["Si", 0.5015, 0.7496, 0.3486], ["Si", 0.7512, 0.5011, 0.3476], ["Si", 0.125, 0.125, 0.3036], ["Si", 0.375, 0.375, 0.3036], ["Si", 0.125, 0.625, 0.3036], ["Si", 0.375, 0.875, 0.3036], ["Si", 0.625, 0.125, 0.3036], ["Si", 0.875, 0.375, 0.3036], ["Si", 0.625, 0.625, 0.3036], ["Si", 0.875, 0.875, 0.3036], ["Si", 0.0, 0.0, 0.2602], ["Si", 0.25, 0.25, 0.2602], ["Si", 0.0, 0.5, 0.2602], ["Si", 0.25, 0.75, 0.2602], ["Si", 0.5, 0.0, 0.2602], ["Si", 0.75, 0.25, 0.2602], ["Si", 0.5, 0.5, 0.2602], ["Si", 0.75, 0.75, 0.2602], ["Si", 0.125, 0.375, 0.2169], ["Si", 0.375, 0.125, 0.2169], ["Si", 0.125, 0.875, 0.2169], ["Si", 0.375, 0.625, 0.2169], ["Si", 0.625, 0.375, 0.2169], ["Si", 0.875, 0.125, 0.2169], ["Si", 0.625, 0.875, 0.2169], ["Si", 0.875, 0.625, 0.2169], ["Si", 0.0, 0.25, 0.1735], ["Si", 0.25, 0.0, 0.1735], ["Si", 0.0, 0.75, 0.1735], ["Si", 0.25, 0.5, 0.1735], ["Si", 0.5, 0.25, 0.1735], ["Si", 0.75, 0.0, 0.1735], ["Si", 0.5, 0.75, 0.1735], ["Si", 0.75, 0.5, 0.1735], ["Si", 0.125, 0.125, 0.1301], ["Si", 0.375, 0.375, 0.1301], ["Si", 0.125, 0.625, 0.1301], ["Si", 0.375, 0.875, 0.1301], ["Si", 0.625, 0.125, 0.1301], ["Si", 0.875, 0.375, 0.1301], ["Si", 0.625, 0.625, 0.1301], ["Si", 0.875, 0.875, 0.1301], ["Si", 0.0038, 0.9995, 0.0845], ["Si", 0.2464, 0.2514, 0.087], ["Si", 0.9961, 0.506, 0.0859], ["Si", 0.2467, 0.7511, 0.0856], ["Si", 0.5044, 0.9978, 0.0859], ["Si", 0.7543, 0.2431, 0.0855], ["Si", 0.5052, 0.4969, 0.0866], ["Si", 0.7467, 0.7495, 0.0857], ["Si", 0.1244, 0.3826, 0.0438], ["Si", 0.3722, 0.1224, 0.0458], ["Si", 0.123, 0.8728, 0.0384], ["Si", 0.3792, 0.6259, 0.0452], ["Si", 0.6265, 0.3651, 0.043], ["Si", 0.8833, 0.1241, 0.039], ["Si", 0.6306, 0.8754, 0.0394], ["Si", 0.8634, 0.6225, 0.0407], ["Si", 0.9888, 0.28, 0.9981], ["Si", 0.2785, 0.9819, 0.9989], ["Si", 0.9715, 0.7625, 0.9973], ["Si", 0.2767, 0.4815, 0.0024], ["Si", 0.4743, 0.2627, 0.0021], ["Si", 0.7767, 0.9802, 0.9946], ["Si", 0.4799, 0.7656, 0.9994], ["Si", 0.7624, 0.4672, 0.9966], ["Zr", 0.0239, 0.7223, 0.8025], ["Zr", 0.6374, 0.3911, 0.7673], ["Ga", 0.7324, 0.1853, 0.8347], ["O", 0.356, 0.1739, 0.8315], ["Zr", 0.2839, 0.0933, 0.6964], ["O", 0.882, 0.1661, 0.6065], ["O", 0.0115, 0.3531, 0.7568], ["O", 0.2775, 0.294, 0.8951], ["O", 0.2374, 0.7801, 0.5706], ["O", 0.494, 0.4582, 0.8945], ["O", 0.1391, 0.5706, 0.791], ["O", 0.0196, 0.9724, 0.59], ["Zr", 0.0724, 0.1513, 0.6201], ["Ga", 0.7827, 0.944, 0.7986], ["Ga", 0.7089, 0.5618, 0.6715], ["Ga", 0.5932, 0.7245, 0.757], ["Zr", 0.858, 0.85, 0.7095], ["O", 0.7668, 0.8923, 0.5607], ["O", 0.3107, 0.4562, 0.6883], ["O", 0.2506, 0.255, 0.734], ["Zr", 0.2174, 0.4388, 0.7432], ["O", 0.0829, 0.4921, 0.8844], ["Zr", 0.314, 0.3795, 0.5206], ["O", 0.5107, 0.0773, 0.883], ["Zr", 0.3853, 0.6065, 0.9157], ["O", 0.7003, 0.2574, 0.8881], ["O", 0.0114, 0.7713, 0.7383], ["O", 0.7305, 0.6091, 0.5468], ["Ga", 0.1456, 0.8723, 0.6102], ["O", 0.6358, 0.59, 0.7908], ["O", 0.4682, 0.8005, 0.7885], ["O", 0.6281, 0.2263, 0.6294], ["O", 0.3501, 0.9338, 0.8592], ["O", 0.6479, 0.3938, 0.5566], ["Ga", 0.2425, 0.1754, 0.7873], ["Zr", 0.6287, 0.1548, 0.6849], ["O", 0.4864, 0.948, 0.4806], ["O", 0.0414, 0.0412, 0.4785], ["O", 0.4648, 0.9743, 0.5839], ["O", 0.8385, 0.6854, 0.6724], ["O", 0.3482, 0.5827, 0.8505], ["O", 0.8845, 0.8817, 0.446], ["O", 0.3763, 0.3731, 0.9928], ["Zr", 0.8321, 0.9831, 0.6086], ["O", 0.0147, 0.2692, 0.8627], ["O", 0.5678, 0.5599, 0.6324], ["O", 0.6438, 0.0468, 0.8072], ["O", 0.3097, 0.5398, 0.6147], ["O", 0.0352, 0.5965, 0.5973], ["Zr", 0.7721, 0.4557, 0.505], ["O", 0.018, 0.6796, 0.9582], ["O", 0.8047, 0.1831, 0.7026], ["O", 0.253, 0.5328, 0.9531], ["O", 0.0843, 0.3535, 0.6228], ["Ga", 0.0267, 0.4364, 0.5752], ["Zr", 0.3285, 0.1057, 0.8973], ["O", 0.459, 0.0549, 0.6743], ["O", 0.1647, 0.4776, 0.5425], ["O", 0.114, 0.756, 0.6537], ["O", 0.9296, 0.5068, 0.4756], ["O", 0.8329, 0.7815, 0.8149], ["O", 0.5022, 0.2051, 0.9554], ["O", 0.2036, 0.3527, 0.8098], ["O", 0.9212, 0.9459, 0.6639], ["O", 0.7001, 0.8495, 0.7464], ["Zr", 0.3287, 0.671, 0.7936], ["O", 0.1974, 0.8016, 0.8058], ["O", 0.9121, 0.5575, 0.7936], ["O", 0.13, 0.6236, 0.4487], ["O", 0.7792, 0.2912, 0.7918], ["O", 0.075, 0.1532, 0.6862], ["Zr", 0.3912, 0.8603, 0.5266], ["Zr", 0.3473, 0.1179, 0.5858], ["O", 0.7748, 0.2948, 0.474], ["O", 0.8077, 0.4585, 0.6377], ["O", 0.3797, 0.8738, 0.9904], ["Ga", 0.1945, 0.8608, 0.8656], ["O", 0.2471, 0.738, 0.9057], ["Zr", 0.7634, 0.3235, 0.6014], ["O", 0.4994, 0.7, 0.9525], ["O", 0.2886, 0.6766, 0.7252], ["O", 0.8887, 0.3776, 0.5525], ["O", 0.0798, 0.1239, 0.7896], ["Ga", 0.1166, 0.3331, 0.9085], ["O", 0.7783, 0.5121, 0.8664], ["O", 0.7613, 0.4783, 0.7226], ["O", 0.543, 0.3382, 0.819], ["O", 0.6042, 0.4974, 0.4733], ["O", 0.0488, 0.5317, 0.6999], ["O", 0.2257, 0.2389, 0.4791], ["O", 0.1565, 0.1948, 0.562], ["Ga", 0.1557, 0.1076, 0.5112], ["O", 0.856, 0.0601, 0.8402], ["O", 0.0425, 0.7558, 0.8658], ["Ga", 0.6657, 0.4306, 0.8991], ["Zr", 0.4129, 0.6219, 0.6703], ["O", 0.8886, 0.9936, 0.7542], ["Ga", 0.9939, 0.625, 0.6535], ["O", 0.6777, 0.9636, 0.651], ["Ga", 0.9217, 0.4866, 0.7351], ["O", 0.6924, 0.4907, 0.9526], ["O", 0.4244, 0.7886, 0.65], ["Ga", 0.5142, 0.9251, 0.6382], ["O", 0.3745, 0.4878, 0.7756], ["Ga", 0.166, 0.7875, 0.7097], ["Ga", 0.6216, 0.1375, 0.922], ["O", 0.295, 0.7752, 0.4809], ["Zr", 0.0325, 0.4167, 0.8233], ["O", 0.4072, 0.5267, 0.5317], ["Ga", 0.0972, 0.6499, 0.9098], ["O", 0.7231, 0.0396, 0.9514], ["O", 0.8779, 0.3751, 0.9859], ["O", 0.8764, 0.8721, 0.9817], ["O", 0.2873, 0.2268, 0.6389], ["O", 0.5314, 0.7455, 0.5473], ["Zr", 0.9586, 0.1635, 0.735], ["O", 0.1409, 0.025, 0.8743], ["O", 0.5648, 0.2855, 0.7234], ["Zr", 0.4566, 0.0055, 0.8136], ["O", 0.6283, 0.1203, 0.447], ["O", 0.2835, 0.0164, 0.5329], ["O", 0.7106, 0.7411, 0.4744], ["Zr", 0.5578, 0.5578, 0.5668], ["Ga", 0.2465, 0.3911, 0.639], ["Ga", 0.2029, 0.6177, 0.5771], ["O", 0.5689, 0.6325, 0.7078], ["O", 0.3619, 0.0575, 0.7621], ["O", 0.2244, 0.0165, 0.6283], ["Ga", 0.019, 0.1034, 0.8453], ["O", 0.4052, 0.2683, 0.556], ["O", 0.3845, 0.3801, 0.4533], ["O", 0.0621, 0.2522, 0.9542], ["Zr", 0.3842, 0.3866, 0.8416], ["Ga", 0.7688, 0.6211, 0.8246], ["O", 0.2628, 0.046, 0.9527], ["O", 0.2031, 0.9449, 0.7119], ["Ga", 0.6986, 0.7707, 0.5308]]}, "structure_after_r2scan": {"lattice_angstrom": [[10.88, 0.0, 0.0], [0.0, 10.88, 0.0], [0.0, 0.0, 31.355]], "sites_fractional": [["Si", 0.9854, 0.9847, 0.4337], ["Si", 0.2747, 0.2804, 0.4311], ["Si", 0.0134, 0.5366, 0.4344], ["Si", 0.2337, 0.7267, 0.4366], ["Si", 0.5278, 0.0164, 0.4363], ["Si", 0.726, 0.2276, 0.4326], ["Si", 0.5029, 0.4772, 0.435], ["Si", 0.7774, 0.7832, 0.4312], ["Si", 0.1225, 0.3847, 0.3927], ["Si", 0.3787, 0.1236, 0.3939], ["Si", 0.1297, 0.8733, 0.3929], ["Si", 0.3837, 0.6245, 0.395], ["Si", 0.6246, 0.367, 0.3876], ["Si", 0.8776, 0.127, 0.3917], ["Si", 0.6284, 0.881, 0.3897], ["Si", 0.8771, 0.6346, 0.3886], ["Si", 0.0021, 0.2529, 0.3483], ["Si", 0.2512, 0.0008, 0.3488], ["Si", 0.0044, 0.755, 0.346], ["Si", 0.2545, 0.5041, 0.3484], ["Si", 0.4967, 0.2462, 0.3459], ["Si", 0.7533, 0.0044, 0.3464], ["Si", 0.5015, 0.7508, 0.3485], ["Si", 0.7512, 0.5013, 0.3475], ["Si", 0.125, 0.125, 0.3036], ["Si", 0.375, 0.375, 0.3036], ["Si", 0.125, 0.625, 0.3036], ["Si", 0.375, 0.875, 0.3036], ["Si", 0.625, 0.125, 0.3036], ["Si", 0.875, 0.375, 0.3036], ["Si", 0.625, 0.625, 0.3036], ["Si", 0.875, 0.875, 0.3036], ["Si", 0.0, 0.0, 0.2602], ["Si", 0.25, 0.25, 0.2602], ["Si", 0.0, 0.5, 0.2602], ["Si", 0.25, 0.75, 0.2602], ["Si", 0.5, 0.0, 0.2602], ["Si", 0.75, 0.25, 0.2602], ["Si", 0.5, 0.5, 0.2602], ["Si", 0.75, 0.75, 0.2602], ["Si", 0.125, 0.375, 0.2169], ["Si", 0.375, 0.125, 0.2169], ["Si", 0.125, 0.875, 0.2169], ["Si", 0.375, 0.625, 0.2169], ["Si", 0.625, 0.375, 0.2169], ["Si", 0.875, 0.125, 0.2169], ["Si", 0.625, 0.875, 0.2169], ["Si", 0.875, 0.625, 0.2169], ["Si", 0.0, 0.25, 0.1735], ["Si", 0.25, 0.0, 0.1735], ["Si", 0.0, 0.75, 0.1735], ["Si", 0.25, 0.5, 0.1735], ["Si", 0.5, 0.25, 0.1735], ["Si", 0.75, 0.0, 0.1735], ["Si", 0.5, 0.75, 0.1735], ["Si", 0.75, 0.5, 0.1735], ["Si", 0.125, 0.125, 0.1301], ["Si", 0.375, 0.375, 0.1301], ["Si", 0.125, 0.625, 0.1301], ["Si", 0.375, 0.875, 0.1301], ["Si", 0.625, 0.125, 0.1301], ["Si", 0.875, 0.375, 0.1301], ["Si", 0.625, 0.625, 0.1301], ["Si", 0.875, 0.875, 0.1301], ["Si", 0.0031, 0.9992, 0.0848], ["Si", 0.2462, 0.2513, 0.0875], ["Si", 0.9951, 0.5061, 0.0864], ["Si", 0.2464, 0.7511, 0.086], ["Si", 0.5038, 0.9976, 0.0862], ["Si", 0.7537, 0.2434, 0.0859], ["Si", 0.5039, 0.4971, 0.0867], ["Si", 0.7464, 0.7492, 0.0861], ["Si", 0.1217, 0.3805, 0.0447], ["Si", 0.3697, 0.121, 0.0464], ["Si", 0.1211, 0.8709, 0.039], ["Si", 0.3763, 0.6247, 0.0452], ["Si", 0.6239, 0.3636, 0.0434], ["Si", 0.8804, 0.1224, 0.0394], ["Si", 0.6281, 0.8735, 0.0398], ["Si", 0.8612, 0.6207, 0.0412], ["Si", 0.9854, 0.2783, 0.9998], ["Si", 0.276, 0.9796, 0.0006], ["Si", 0.9686, 0.7613, 0.999], ["Si", 0.2728, 0.4788, 0.0036], ["Si", 0.4706, 0.2613, 0.0032], ["Si", 0.7741, 0.9776, 0.996], ["Si", 0.4769, 0.7646, 0.0001], ["Si", 0.7601, 0.4655, 0.998], ["Zr", 0.0201, 0.7172, 0.8049], ["Zr", 0.6356, 0.3853, 0.7692], ["Ga", 0.7275, 0.1802, 0.8369], ["O", 0.3519, 0.1715, 0.8327], ["Zr", 0.2736, 0.0943, 0.6972], ["O", 0.8705, 0.1687, 0.6074], ["O", 0.005, 0.3511, 0.7577], ["O", 0.2705, 0.2924, 0.8957], ["O", 0.2304, 0.784, 0.5718], ["O", 0.4886, 0.4543, 0.8957], ["O", 0.1339, 0.5669, 0.7925], ["O", 0.0095, 0.9732, 0.5949], ["Zr", 0.0617, 0.1538, 0.6207], ["Ga", 0.7787, 0.9407, 0.8011], ["Ga", 0.7017, 0.5617, 0.6726], ["Ga", 0.5872, 0.7217, 0.7578], ["Zr", 0.8555, 0.8444, 0.7134], ["O", 0.7614, 0.8926, 0.5614], ["O", 0.3058, 0.4535, 0.6895], ["O", 0.2429, 0.2526, 0.7354], ["Zr", 0.2124, 0.4371, 0.7444], ["O", 0.0755, 0.4904, 0.8848], ["Zr", 0.3099, 0.3904, 0.5193], ["O", 0.5049, 0.0745, 0.884], ["Zr", 0.3804, 0.603, 0.9183], ["O", 0.6943, 0.2524, 0.8898], ["O", 0.0114, 0.77, 0.7415], ["O", 0.7267, 0.6128, 0.5486], ["Ga", 0.139, 0.8729, 0.612], ["O", 0.6302, 0.5867, 0.7913], ["O", 0.4636, 0.7959, 0.7903], ["O", 0.6175, 0.2403, 0.6319], ["O", 0.3453, 0.9314, 0.8612], ["O", 0.6381, 0.3994, 0.5566], ["Ga", 0.2367, 0.1718, 0.7889], ["Zr", 0.62, 0.1561, 0.6851], ["O", 0.4866, 0.9501, 0.4808], ["O", 0.0356, 0.044, 0.4779], ["O", 0.4506, 0.9799, 0.5846], ["O", 0.8344, 0.6817, 0.6757], ["O", 0.3431, 0.5787, 0.8522], ["O", 0.8813, 0.8828, 0.447], ["O", 0.3754, 0.3737, 0.9931], ["Zr", 0.8205, 0.9848, 0.6095], ["O", 0.0087, 0.267, 0.8647], ["O", 0.5601, 0.5645, 0.6323], ["O", 0.6393, 0.042, 0.8096], ["O", 0.2961, 0.5448, 0.6176], ["O", 0.0319, 0.6006, 0.5984], ["Zr", 0.767, 0.4644, 0.5034], ["O", 0.0137, 0.6776, 0.9595], ["O", 0.7951, 0.1785, 0.7049], ["O", 0.2446, 0.5275, 0.9539], ["O", 0.0739, 0.3563, 0.6226], ["Ga", 0.0178, 0.4431, 0.5752], ["Zr", 0.3233, 0.1049, 0.8996], ["O", 0.4477, 0.0587, 0.6758], ["O", 0.1572, 0.4791, 0.5428], ["O", 0.1053, 0.7595, 0.6564], ["O", 0.9275, 0.5091, 0.4758], ["O", 0.8286, 0.7771, 0.8162], ["O", 0.4949, 0.2027, 0.9558], ["O", 0.1981, 0.3484, 0.8106], ["O", 0.8991, 0.9409, 0.6662], ["O", 0.6948, 0.846, 0.7476], ["Zr", 0.3243, 0.6676, 0.7957], ["O", 0.1938, 0.7976, 0.808], ["O", 0.9067, 0.5535, 0.7949], ["O", 0.1287, 0.6242, 0.4503], ["O", 0.7768, 0.2835, 0.7935], ["O", 0.0631, 0.1519, 0.6871], ["Zr", 0.3874, 0.8656, 0.5253], ["Zr", 0.3328, 0.1235, 0.585], ["O", 0.769, 0.3017, 0.4746], ["O", 0.7987, 0.4603, 0.6382], ["O", 0.3791, 0.8743, 0.9901], ["Ga", 0.1905, 0.8579, 0.8678], ["O", 0.2427, 0.7343, 0.9071], ["Zr", 0.7536, 0.3282, 0.6006], ["O", 0.4964, 0.6992, 0.9527], ["O", 0.2837, 0.6749, 0.7269], ["O", 0.8796, 0.3848, 0.5528], ["O", 0.0732, 0.1225, 0.7915], ["Ga", 0.1111, 0.3339, 0.9105], ["O", 0.7691, 0.5038, 0.866], ["O", 0.7554, 0.474, 0.7236], ["O", 0.5389, 0.3356, 0.8204], ["O", 0.5898, 0.5022, 0.4763], ["O", 0.0434, 0.5305, 0.7009], ["O", 0.2205, 0.2468, 0.4798], ["O", 0.1445, 0.1883, 0.5627], ["Ga", 0.1501, 0.1128, 0.5094], ["O", 0.852, 0.0561, 0.8425], ["O", 0.0374, 0.7549, 0.8676], ["Ga", 0.66, 0.4258, 0.9009], ["Zr", 0.4052, 0.6226, 0.6709], ["O", 0.884, 0.991, 0.7568], ["Ga", 0.9897, 0.626, 0.6546], ["O", 0.6611, 0.9746, 0.6489], ["Ga", 0.9163, 0.4847, 0.7358], ["O", 0.6893, 0.4886, 0.9536], ["O", 0.4138, 0.7914, 0.6521], ["Ga", 0.4988, 0.93, 0.6384], ["O", 0.368, 0.485, 0.7771], ["Ga", 0.1629, 0.7877, 0.7119], ["Ga", 0.6155, 0.1322, 0.9239], ["O", 0.2903, 0.7783, 0.4812], ["Zr", 0.0274, 0.4112, 0.8244], ["O", 0.3906, 0.5427, 0.5358], ["Ga", 0.0926, 0.6467, 0.9115], ["O", 0.7192, 0.035, 0.9523], ["O", 0.8756, 0.3739, 0.9866], ["O", 0.8747, 0.871, 0.9825], ["O", 0.2714, 0.2285, 0.6392], ["O", 0.5295, 0.7523, 0.5468], ["Zr", 0.9495, 0.1617, 0.7368], ["O", 0.1368, 0.0225, 0.8756], ["O", 0.5581, 0.2812, 0.7266], ["Zr", 0.4509, 0.0045, 0.8159], ["O", 0.6274, 0.1232, 0.4491], ["O", 0.2799, 0.0232, 0.5309], ["O", 0.7196, 0.7288, 0.4747], ["Zr", 0.5525, 0.5645, 0.5666], ["Ga", 0.2357, 0.394, 0.6399], ["Ga", 0.2024, 0.6197, 0.5755], ["O", 0.5627, 0.6316, 0.7082], ["O", 0.354, 0.0539, 0.764], ["O", 0.217, 0.0185, 0.6292], ["Ga", 0.0143, 0.1015, 0.8475], ["O", 0.3891, 0.28, 0.558], ["O", 0.3802, 0.3846, 0.4531], ["O", 0.0585, 0.2494, 0.9555], ["Zr", 0.3797, 0.3847, 0.8431], ["Ga", 0.7628, 0.6167, 0.8254], ["O", 0.2572, 0.0445, 0.9541], ["O", 0.1933, 0.9466, 0.7136], ["Ga", 0.6967, 0.7725, 0.5296]]}, "definitions": "The barrier for holes is the channel's valence edge less the insulator's, and that for electrons is the insulator's conduction edge less the channel's. By our own rule, the glass's valence edge passes over one filled level for every 20 anions, which in oxides usually puts it 0.2 to 0.7 eV under the highest, and with nitrogen can put it further. Its conduction edge passes over up to as many empty levels that are spread over fewer than ten atoms.", "run_times": ["r²SCAN and HSE06 on the channel's crystal in our DFT code (8 atoms): 26 s on 16 vCPUs (Intel Xeon).", "melt, quench and vibrations of the glass with PET-MAD, 6 runs (110 atoms): 1,661 to 1,994 s each on 4 vCPUs (AMD EPYC).", "r²SCAN relaxation of the glass in our DFT code, 6 runs (110 atoms): 145 to 671 s each on 16 vCPUs (AMD EPYC, Intel Xeon).", "levels of the glass in our DFT code, once with HSE06 and twice with dielectric-dependent PBE0, 6 runs (110 atoms): 253 to 833 s each on 16 vCPUs (AMD EPYC, Intel Xeon).", "melt and quench of the insulator on the channel with PET-MAD, 10 runs (225 atoms): 524 to 4,263 s each on 16 vCPUs (AMD EPYC, Intel Xeon).", "r²SCAN relaxation of the stack in our DFT code, 10 runs (225 atoms): 113 to 406 s each on 16 vCPUs (AMD EPYC, Intel Xeon)."]}